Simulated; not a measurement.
{"material": "amorphous Y₀.₆Ti₀.₄O₁.₇ on 4H-SiC", "family": "amorphous insulators on GaN and silicon carbide", "design": {"channel": "4H-SiC", "host": "Y", "guest": "Ti", "share": 0.4, "nitrogen": 0}, "what": "one cell of amorphous Y₀.₆Ti₀.₄O₁.₇", "formula": "Ti15Y22O63", "method": "Quenched from the melt with the learned potential PET-MAD, which also gave the vibrations, and relaxed with its cell in r²SCAN (our DFT code). The gap with vibrations is from one snapshot, so its difference from the gap at rest is noisy. A gap is at Γ. It passes over one filled level for every 20 anions, and up to as many empty ones that are spread over fewer than ten atoms. The optical permittivity is from r²SCAN in VASP.", "check_against_measurements": {"summary": "Barriers for holes were compared with 18 photoemission values from three groups, mostly of simple oxides on GaN. A change of insulator within one group's values was 0.63 eV off, against 1.03 eV for predicting no change, but among the metal oxides alone it was hardly better than predicting no change. Barriers for electrons failed the same check (1.6 eV off, no better than no change), and oxynitrides, the interface's own dipole and the other properties are unchecked.", "properties": {"barrier for holes": {"bar": "missed, with an error in a change of 0.63 eV, where 0.5 was allowed and predicting no change gives 1.03", "least_change_taken_as_resolved": "0.65 eV"}}, "failed": {"barrier for electrons": "an error in a change of 1.63 eV, against a bar of 0.50 and 1.60 for predicting no change"}}, "known_limit": "Against 12 measured cases on GaN and SiC, ten of this method's conduction edges were within about 0.8 eV, as often high as low. MgO's was about 3 eV too low, and that of an oxide of Al and Ti 1.5 eV too high. So a change in the barrier for electrons between insulators was no better than predicting none.", "caveats": ["By our own rule, a cell is partly crystallised if its cations' strongest Bragg peak is over half a perfect crystal's. Glassy ones have 0.15 to 0.4 of it, and some lie between.", "The hybrid's gaps of these glasses can miss those of real films by about 2 eV either way. Silica's is 9.9 eV against a measured 8.9 (Afanas'ev and Stesmans, 2000), and MgO's barriers on GaN are 2.3 eV for holes and 0.1 for electrons, against a measured 1.2 and 2.8 (Supardan and colleagues, 2019)."], "quench_ps": 14.1, "partly_crystallised": false, "density_g_cm3": 4.439, "optical_permittivity_zz": 4.119, "gap_ev": {"r2scan": 3.577, "hse06": 4.79, "dielectric_dependent_pbe0": 5.487, "dielectric_dependent_pbe0_with_vibrations": 5.309}, "cations": {"Ti": {"anions_around": 5.333, "median_bond_angstrom": 1.907}, "Y": {"anions_around": 6.682, "median_bond_angstrom": 2.321}}, "largest_force_left_ev_angstrom": 0.059, "structure_from_learned_potential": {"lattice_angstrom": [[11.146, 0.0, 0.0], [0.0, 11.146, 0.0], [0.0, 0.0, 11.146]], "sites_fractional": [["Ti", 0.1459, 0.4132, 0.4119], ["O", 0.1059, 0.7771, 0.6272], ["O", 0.9485, 0.5507, 0.0607], ["Y", 0.1951, 0.6082, 0.657], ["Ti", 0.6861, 0.2919, 0.2796], ["Y", 0.3492, 0.152, 0.3476], ["Y", 0.7742, 0.2885, 0.788], ["Y", 0.2207, 0.4004, 0.9177], ["O", 0.5401, 0.8395, 0.0517], ["O", 0.8997, 0.4318, 0.5141], ["O", 0.7936, 0.947, 0.0587], ["Y", 0.898, 0.8357, 0.2283], ["O", 0.3442, 0.424, 0.7514], ["O", 0.0424, 0.2791, 0.4045], ["O", 0.7906, 0.4758, 0.8932], ["Y", 0.426, 0.6674, 0.0849], ["Y", 0.395, 0.3794, 0.1764], ["O", 0.8251, 0.6376, 0.4226], ["Ti", 0.6839, 0.7287, 0.3598], ["Y", 0.1678, 0.7598, 0.9536], ["O", 0.0488, 0.814, 0.3427], ["O", 0.9801, 0.0597, 0.467], ["O", 0.3816, 0.5569, 0.2494], ["O", 0.2139, 0.5655, 0.46], ["Y", 0.7664, 0.5669, 0.6135], ["Ti", 0.015, 0.4107, 0.1245], ["O", 0.8653, 0.8636, 0.601], ["O", 0.3832, 0.6792, 0.6312], ["Y", 0.0088, 0.244, 0.6025], ["Ti", 0.9263, 0.912, 0.9535], ["Ti", 0.5266, 0.7489, 0.6487], ["O", 0.6102, 0.6655, 0.514], ["Y", 0.422, 0.6045, 0.4286], ["O", 0.5247, 0.269, 0.3264], ["Ti", 0.9528, 0.7968, 0.7112], ["Ti", 0.8713, 0.1247, 0.0934], ["O", 0.9201, 0.6331, 0.7291], ["Ti", 0.9531, 0.4955, 0.8638], ["O", 0.6057, 0.3606, 0.1194], ["O", 0.1956, 0.1973, 0.8917], ["Ti", 0.0131, 0.1343, 0.3245], ["O", 0.9953, 0.811, 0.0562], ["O", 0.7454, 0.6866, 0.2092], ["O", 0.2796, 0.3434, 0.366], ["O", 0.32, 0.0118, 0.7731], ["Y", 0.41, 0.939, 0.9335], ["Y", 0.5297, 0.4806, 0.8417], ["O", 0.1265, 0.5719, 0.8481], ["O", 0.3352, 0.1953, 0.156], ["O", 0.621, 0.6501, 0.7467], ["O", 0.1593, 0.0764, 0.2935], ["O", 0.7099, 0.1551, 0.1699], ["Y", 0.7485, 0.5215, 0.0863], ["O", 0.5224, 0.7539, 0.3117], ["O", 0.3558, 0.7495, 0.913], ["Y", 0.1711, 0.1326, 0.0831], ["Ti", 0.6217, 0.221, 0.0181], ["O", 0.3972, 0.2142, 0.5664], ["O", 0.9505, 0.3832, 0.7468], ["O", 0.7331, 0.8838, 0.35], ["O", 0.9089, 0.0337, 0.2357], ["O", 0.1657, 0.384, 0.586], ["O", 0.3215, 0.9961, 0.4797], ["O", 0.9849, 0.0687, 0.9829], ["O", 0.5381, 0.0819, 0.0175], ["O", 0.8402, 0.3934, 0.2146], ["Y", 0.1645, 0.6686, 0.2882], ["O", 0.7819, 0.2009, 0.9669], ["Ti", 0.4223, 0.8806, 0.3936], ["Ti", 0.1686, 0.0513, 0.8159], ["O", 0.6665, 0.408, 0.6711], ["Ti", 0.3339, 0.358, 0.6007], ["O", 0.3901, 0.4712, 0.9953], ["Y", 0.7824, 0.0372, 0.5281], ["O", 0.8332, 0.8282, 0.8443], ["O", 0.1794, 0.3986, 0.122], ["O", 0.5847, 0.2952, 0.877], ["Y", 0.6187, 0.9706, 0.1717], ["O", 0.0519, 0.8952, 0.828], ["O", 0.5205, 0.8773, 0.5292], ["Y", 0.5982, 0.2964, 0.5229], ["O", 0.2359, 0.7119, 0.1212], ["O", 0.4505, 0.4416, 0.5318], ["O", 0.5982, 0.606, 0.9873], ["O", 0.6935, 0.4356, 0.3817], ["O", 0.2959, 0.7786, 0.3949], ["O", 0.0218, 0.3695, 0.9608], ["O", 0.7478, 0.2019, 0.4017], ["Ti", 0.8626, 0.4833, 0.3712], ["O", 0.0378, 0.5002, 0.3016], ["O", 0.8488, 0.163, 0.6623], ["Y", 0.1311, 0.9197, 0.4889], ["O", 0.9943, 0.2261, 0.1607], ["O", 0.6195, 0.1182, 0.6032], ["O", 0.1164, 0.087, 0.6684], ["Y", 0.4532, 0.0322, 0.6348], ["O", 0.4587, 0.9957, 0.284], ["O", 0.2219, 0.9676, 0.9845], ["Y", 0.6539, 0.775, 0.9009], ["O", 0.5367, 0.8756, 0.7681]]}, "structure_after_r2scan": {"lattice_angstrom": [[11.076, -0.264, 0.028], [-0.264, 11.028, -0.242], [0.028, -0.242, 11.287]], "sites_fractional": [["Ti", 0.1377, 0.4091, 0.4172], ["O", 0.0762, 0.7785, 0.6074], ["O", 0.9504, 0.5346, 0.0634], ["Y", 0.0864, 0.5787, 0.6377], ["Ti", 0.6918, 0.2898, 0.2873], ["Y", 0.3514, 0.1563, 0.3518], ["Y", 0.7585, 0.2639, 0.7748], ["Y", 0.2258, 0.3994, 0.9124], ["O", 0.5351, 0.8407, 0.056], ["O", 0.9593, 0.4887, 0.5115], ["O", 0.7909, 0.9498, 0.0502], ["Y", 0.9054, 0.8284, 0.2245], ["O", 0.3618, 0.4032, 0.7617], ["O", 0.0214, 0.2741, 0.4196], ["O", 0.7848, 0.4565, 0.8991], ["Y", 0.4219, 0.6646, 0.0778], ["Y", 0.3963, 0.381, 0.1765], ["O", 0.8326, 0.6477, 0.3945], ["Ti", 0.6841, 0.7379, 0.3523], ["Y", 0.1641, 0.7498, 0.9442], ["O", 0.058, 0.8046, 0.3289], ["O", 0.9749, 0.0415, 0.4652], ["O", 0.3747, 0.5644, 0.2512], ["O", 0.2054, 0.5656, 0.4643], ["Y", 0.7527, 0.574, 0.602], ["Ti", 0.0197, 0.399, 0.1266], ["O", 0.8197, 0.8483, 0.6018], ["O", 0.4023, 0.7335, 0.6067], ["Y", 0.0189, 0.2183, 0.6132], ["Ti", 0.9304, 0.909, 0.9488], ["Ti", 0.5492, 0.7758, 0.6418], ["O", 0.6169, 0.6745, 0.5018], ["Y", 0.4128, 0.615, 0.4371], ["O", 0.5276, 0.2909, 0.3302], ["Ti", 0.9341, 0.8065, 0.6987], ["Ti", 0.8678, 0.1198, 0.0861], ["O", 0.9102, 0.6409, 0.7135], ["Ti", 0.951, 0.4676, 0.8783], ["O", 0.6066, 0.3628, 0.1225], ["O", 0.2003, 0.1956, 0.8963], ["Ti", 0.0084, 0.1246, 0.3326], ["O", 0.9899, 0.8046, 0.0466], ["O", 0.7357, 0.6951, 0.1983], ["O", 0.2691, 0.3427, 0.3627], ["O", 0.3262, 0.0114, 0.7806], ["Y", 0.4099, 0.9418, 0.9387], ["Y", 0.546, 0.4749, 0.8407], ["O", 0.1103, 0.5585, 0.8432], ["O", 0.3409, 0.1901, 0.1629], ["O", 0.6183, 0.659, 0.7387], ["O", 0.1596, 0.0806, 0.3032], ["O", 0.7162, 0.1613, 0.1729], ["Y", 0.7459, 0.521, 0.0853], ["O", 0.5234, 0.7642, 0.3174], ["O", 0.3553, 0.7493, 0.9139], ["Y", 0.1706, 0.1405, 0.0875], ["Ti", 0.6239, 0.2219, 0.0196], ["O", 0.3995, 0.2227, 0.5617], ["O", 0.9463, 0.3729, 0.7391], ["O", 0.7427, 0.8928, 0.3435], ["O", 0.9157, 0.0282, 0.2248], ["O", 0.1672, 0.3782, 0.5926], ["O", 0.3325, 0.0008, 0.4889], ["O", 0.9884, 0.0702, 0.9814], ["O", 0.5401, 0.0798, 0.0297], ["O", 0.8275, 0.4009, 0.2265], ["Y", 0.1765, 0.6597, 0.2807], ["O", 0.7815, 0.195, 0.9632], ["Ti", 0.4347, 0.8921, 0.4049], ["Ti", 0.1734, 0.0447, 0.8205], ["O", 0.6687, 0.4125, 0.6789], ["Ti", 0.3354, 0.3663, 0.6082], ["O", 0.3942, 0.4692, 0.9986], ["Y", 0.7616, 0.027, 0.5301], ["O", 0.8287, 0.8316, 0.8402], ["O", 0.1836, 0.3776, 0.1106], ["O", 0.5795, 0.2828, 0.8806], ["Y", 0.6231, 0.9696, 0.177], ["O", 0.0514, 0.891, 0.823], ["O", 0.5571, 0.9163, 0.5288], ["Y", 0.5937, 0.3056, 0.5263], ["O", 0.2246, 0.6871, 0.1046], ["O", 0.4504, 0.4581, 0.5404], ["O", 0.6041, 0.6093, 0.9832], ["O", 0.7273, 0.4298, 0.4282], ["O", 0.2984, 0.7878, 0.3885], ["O", 0.0187, 0.3491, 0.9584], ["O", 0.728, 0.1892, 0.4051], ["Ti", 0.8769, 0.4939, 0.3729], ["O", 0.0489, 0.4846, 0.2892], ["O", 0.8581, 0.1327, 0.6697], ["Y", 0.1407, 0.9111, 0.4784], ["O", 0.989, 0.2291, 0.1663], ["O", 0.6275, 0.1511, 0.6356], ["O", 0.128, 0.074, 0.6695], ["Y", 0.4573, 0.0493, 0.6469], ["O", 0.4696, 0.004, 0.2968], ["O", 0.2185, 0.9683, 0.9842], ["Y", 0.6495, 0.7834, 0.9022], ["O", 0.5464, 0.8939, 0.7731]]}, "run_times": ["r²SCAN and HSE06 on the channel's crystal in our DFT code (8 atoms): 8 s on 16 vCPUs (Intel Xeon).", "melt, quench and vibrations of the glass with PET-MAD, 6 runs (100 atoms): 2,021 to 2,573 s each on 4 vCPUs (AMD EPYC).", "r²SCAN relaxation of the glass in our DFT code, 6 runs (100 atoms): 117 to 569 s each on 16 vCPUs (AMD EPYC, Intel Xeon).", "levels of the glass in our DFT code, once with HSE06 and twice with dielectric-dependent PBE0, 6 runs (100 atoms): 233 to 410 s each on 16 vCPUs (AMD EPYC, Intel Xeon).", "melt and quench of the insulator on the channel with PET-MAD, 10 runs (269 atoms): 490 to 1,411 s each on 16 vCPUs (AMD EPYC, Intel Xeon).", "r²SCAN relaxation of the stack in our DFT code, 10 runs (365 atoms): 255 to 1,136 s each on 16 vCPUs (Intel Xeon)."]}